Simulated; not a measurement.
{"formula": "GaSeBr7", "space_group": "Pc", "property": "effective masses", "method": {"name": "r²SCAN+rVV10 without spin–orbit coupling or phonons, as the bare bands' conductivity masses, averaged over each edge's carriers at 300 K", "program": "The DFT code and BoltzTraP2 26.3.1"}, "notes": ["A carrier's mass is the harmonic mean over directions.", "The distance to the next band is the least at one k-point, among the states within 0.1 eV of the edge.", "Values are capped at 50 mₑ. A heavier mass is only rough, and the interpolation's noise can make it far too light.", "Coordinates of k are in the reciprocal axes of the conventional cell.", "The remaining notes are on the crystal's structure and ground state.", "In a crystal of molecules, the gap in r²SCAN+rVV10 was typically 35 to 45% narrower than by G₀W₀ in our tests."], "caution": "Some of these results are doubtful; see the notes after them.", "values": {"electron_mass_mₑ": 2.3, "electron_masses_by_direction_mₑ": {"along b": 1.4, "along a": 1.6, "normal to the ab plane": "over 50"}, "electron_density_of_states_mass_mₑ": 6.0, "effective_density_of_conduction_states_at_300_K_per_cm3": 3.7e+20, "conduction_bottom_at": "near k = (0.23, 0.29, 0.33)", "distance_to_the_next_conduction_band_eV": 0.0, "hole_mass_mₑ": 4.7, "hole_masses_by_direction_mₑ": {"at 30° from [101]": 2.3, "along b": 9.4, "at 12° from [10−1]": 11}, "hole_density_of_states_mass_mₑ": 4.9, "effective_density_of_valence_states_at_300_K_per_cm3": 2.7e+20, "valence_top_at": "Γ", "distance_to_the_next_valence_band_eV": 0.0}, "structure": {"cell": {"a": 6.513, "b": 6.442, "c": 14.593, "beta": 100.97}, "sites": [["Ga", "2a", 0, 0.0073, 0], ["Se", "2a", 0.2766, 0.4235, 0.163], ["Br", "2a", 0.1247, 0.3731, 0.7649], ["Br", "2a", 0.3389, 0.1273, 1.0004], ["Br", "2a", 0.4743, 0.1945, 0.2706], ["Br", "2a", 0.5469, 0.3615, 0.6341], ["Br", "2a", 0.7782, 0.153, 0.8708], ["Br", "2a", 0.9017, 0.1255, 0.138], ["Br", "2a", 0.9716, 0.3525, 0.49]], "relaxed_in": "r²SCAN+rVV10", "starting_structure": "a measured one from the Crystallography Open Database"}, "ground_state": {"method": "r²SCAN+rVV10", "program": "dft", "energy_above_hull_meV_per_atom": 0, "magnetic_order": "none"}, "notes_on_the_results": {"notes": ["Electrons, whose edge lies at a point near k = (0.23, 0.29, 0.33): 1.40 mₑ along b, 1.65 along a and 74 normal to the ab plane, with a harmonic mean of 2.25. Their density-of-states mass, with all bands and valleys, is 6.00 mₑ. At the edge's own wavevector, the next band lies 0.30 eV higher. Among the states within 0.1 eV of the edge, that vertical distance falls to zero.", "With spin–orbit coupling the valence top is at a point near k = (0.08, 0, −0.17), so the holes' masses may differ from these."], "on_the_method": {"known_error": "We have no test on crystals of molecules or on bands as narrow as its holes', whose masses depend strongly on the functional, and whose real carriers often hop as small polarons."}}, "run_times": {"this_property": ["r²SCAN+rVV10 single point with band energies, 6 runs (18 atoms, 18 k-points): from 11 s (bands at 33 k-points) to 75 s (bands at 258 k-points) on 16 vCPUs, summing to 4.7 min.", "r²SCAN+rVV10 single point with band energies (18 atoms, 18 k-points, bands at 1 k-point): 32 s on 4 vCPUs (Intel Xeon).", "BoltzTraP2, band interpolation and Boltzmann transport (18 atoms, 14 bands, 580 irreducible k-points): 21 s on 4 vCPUs (AMD EPYC).", "Together these used 79 vCPU-minutes."]}}